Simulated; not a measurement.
{"formula": "Y2UO6", "space_group": "Immm", "property": "orbital make-up of the electronic states", "method": {"name": "r²SCAN, with Löwdin's projections of the states", "program": "our DFT code", "known_error": "In our tests on 61 crystals, our DFT code and VASP agreed within 0.05 eV on a centre and 1 point on a share nine times in ten, but another choice of orbitals often changes a share by 10 to 60% of itself, and typically moves a centre by 0.1 eV, or by 0.3 for an early metal's d and 0.7 for a metal's p."}, "notes": ["Our DFT code projects the states on free atoms' orbitals, made orthogonal by Löwdin's method, and our own script averages over energy, so counts and shares are approximate.", "A shell's centre is the mean energy of the middle 80% of its filled states, over all its element's atoms, and its marks are the means around their 10% and 90% points. Its count includes its share of the bonds, so a formally empty shell has one too.", "What a shell has below the lowest energy that is counted, as in the 2s bands of N, O and F, is left out, so its count can be short.", "Energies are from the valence-band top, and states are counted down to −12 eV. A shell may have gaps between its marks, so its centre is a mean and needn't be a level. Weight in a distant band can pull a mark far out, and the centre too.", "In reality the 5f states of U are much changed by spin–orbit coupling and by correlation, which are left out, so their figures are only a rough guide.", "The shares of the highest filled and the lowest empty state are means over any states that are degenerate with them. Those within 0.3 eV can differ, since a flatter band nearby can outweigh that state.", "The rest of the states lies in shells that aren't named, such as most elements' outer s, or in no orbital, as between the atoms. Most metals' empty p shells aren't projected on, so their neighbours' counts and shares take in part of that weight.", "The d shells of Y and U are wide enough to take in part of the neighbours' states, so their weight in the filled states can be too high.", "The remaining notes are on the crystal's structure and ground state.", "Where empty 5f levels set the gap, that in r²SCAN can be far narrower than a hybrid functional's, and we haven't tested it against measurement."], "values": {"filled_shells": {"Y 4d": {"electrons_per_atom": 1.1, "centre_eV": -2.8, "lower_mark_eV": -4.2, "upper_mark_eV": -1.0}, "U 6d": {"electrons_per_atom": 1.5, "centre_eV": -3.7, "lower_mark_eV": -4.4, "upper_mark_eV": -2.0}, "U 5f": {"electrons_per_atom": 2.4, "centre_eV": -1.9, "lower_mark_eV": -3.3, "upper_mark_eV": -0.8}, "O 2p": {"electrons_per_atom": 4.7, "centre_eV": -2.15, "lower_mark_eV": -4.0, "upper_mark_eV": -0.6}}, "shares_within_0.3_eV_of_the_valence_band_top_percent": {"O 2p": 95, "Y 4d": 2, "U 5f": 1, "the rest": 2}, "shares_within_0.3_eV_of_the_conduction_band_bottom_percent": {"U 5f": 94, "O 2p": 3, "Y 4d": 1, "the rest": 1}, "shares_of_the_highest_filled_state_percent": {"O 2p": 99, "the rest": 1}, "shares_of_the_lowest_empty_state_percent": {"U 5f": 96, "O 2p": 1, "Y 4d": 1, "the rest": 1}}, "structure": {"cell": {"a": 3.818, "b": 5.324, "c": 11.053}, "sites": [["Y", "4i", 0, 0, 0.3335], ["U", "2a", 0, 0, 0], ["O", "4h", 0, 0.2672, 0.5], ["O", "8l", 0, 0.241, 0.1563]], "relaxed_in": "r²SCAN", "starting_structure": "a calculated one from the Alexandria database"}, "ground_state": {"method": "r²SCAN", "program": "our DFT code", "energy_above_hull_meV_per_atom": 0, "magnetic_order": "none"}, "run_times": {"this_property": ["Our DFT code, r²SCAN single point with density of states (9 atoms, 7×7×7 k-mesh, 15×15×15 k-mesh for the density of states): 13 s on 16 vCPUs (AMD EPYC)."]}}